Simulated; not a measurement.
{"formula": "La4Rh3Zn", "space_group": "Pmm2", "property": "plasma frequency and Fermi velocity", "method": {"name": "r²SCAN", "program": "The DFT code and BoltzTraP2 26.3.1", "known_error": "In our tests on 28 metals, its plasma frequencies missed the measured ones by 13% in the median and were mostly too high, most of all in the magnets Fe and FeSn, at 1.7 and 2.6 times the measured."}, "notes": ["BoltzTraP2 interpolated the bands from 456 irreducible k-points. The sums over the Fermi surface are at 300 K, without spin–orbit coupling. The plasma frequency is Drude's, unscreened. All electrons are taken to have one mean free path λ, which isn't calculated. Correlations that make electrons heavier are left out."], "structure": {"cell": {"a": 4.023, "b": 4.51, "c": 10.834}, "sites": [["La", "1a", 0, 0, 0], ["La", "1b", 0, 0.5, 0.2918], ["La", "1c", 0.5, 0, 0.504], ["La", "1d", 0.5, 0.5, 0.767], ["Rh", "1a", 0, 0, 0.738], ["Rh", "1b", 0, 0.5, 0.5432], ["Rh", "1c", 0.5, 0, 0.2061], ["Zn", "1d", 0.5, 0.5, 0.076]], "relaxed_in": "r²SCAN", "starting_structure": "a calculated one from the Alexandria database"}, "values": {"plasma_frequency_eV": 3.44, "rms_fermi_velocity_1e5_m_per_s": 4.03, "resistivity_times_mean_free_path_1e-16_ohm_m2": 17.6, "lowest_plasma_frequency_eV": 3.18, "highest_plasma_frequency_eV": 3.78, "resistivity_times_mean_free_path_along_best_axis_1e-16_ohm_m2": 15.2, "resistivity_times_mean_free_path_along_worst_axis_1e-16_ohm_m2": 19.5}, "ground_state": {"method": "r²SCAN", "program": "dft", "energy_above_hull_meV_per_atom": 37, "magnetic_order": "none"}, "notes_on_the_results": {"notes": ["The plasma frequency is 3.78 eV along b, 3.34 along a and 3.18 along c, with a root mean square of 3.44. On their own k-mesh, these sums have 0.69 states per eV and atom at the Fermi level.", "The resistivity times λ is 15.2 × 10⁻¹⁶ Ω m² along b, 18.8 along a and 19.5 along c, with a harmonic mean of 17.6."]}, "run_times": {"this_property": ["r²SCAN single point with band energies (8 atoms, 240 k-points, bands at 72 k-points): 49 s on 4 vCPUs (AMD EPYC).", "r²SCAN single point with band energies, 4 runs (8 atoms, 240 k-points): from 14 s (bands at 195 k-points) to 26 s (bands at 320 k-points) on 16 vCPUs (AMD EPYC), summing to 86 s.", "BoltzTraP2, band interpolation and Boltzmann transport, 3 runs (8 atoms, 6 bands): from 4 s (72 irreducible k-points) to 5 s (456 irreducible k-points) on 4 vCPUs (AMD EPYC), summing to 13 s.", "Together these used 27 vCPU-minutes."]}}